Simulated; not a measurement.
{"formula": "BaSrPd3P3", "space_group": "Immm", "property": "plasma frequency and Fermi velocity", "method": {"name": "r²SCAN", "program": "The DFT code and BoltzTraP2 26.3.1", "known_error": "In our tests on 28 metals, its plasma frequencies missed the measured ones by 13% in the median and were mostly too high, most of all in the magnets Fe and FeSn, at 1.7 and 2.6 times the measured."}, "notes": ["BoltzTraP2 interpolated the bands from 2403 irreducible k-points. The sums over the Fermi surface are at 300 K, without spin–orbit coupling. The plasma frequency is Drude's, unscreened. All electrons are taken to have one mean free path λ, which isn't calculated. Correlations that make electrons heavier are left out."], "values": {"plasma_frequency_eV": 3.06, "rms_fermi_velocity_1e5_m_per_s": 4.98, "resistivity_times_mean_free_path_1e-16_ohm_m2": 28.1, "lowest_plasma_frequency_eV": 1.78, "highest_plasma_frequency_eV": 3.77, "resistivity_times_mean_free_path_along_best_axis_1e-16_ohm_m2": 19.9, "resistivity_times_mean_free_path_along_worst_axis_1e-16_ohm_m2": 70.2}, "structure": {"cell": {"a": 4.243, "b": 4.324, "c": 34.766}, "sites": [["Ba", "4i", 0, 0, 0.0746], ["Sr", "4j", 0.5, 0, 0.1789], ["Pd", "2b", 0, 0.5, 0.5], ["Pd", "2d", 0.5, 0, 0.5], ["Pd", "4i", 0, 0, 0.2508], ["Pd", "4i", 0, 0, 0.3878], ["P", "4i", 0, 0, 0.4613], ["P", "4j", 0.5, 0, 0.2873], ["P", "4j", 0.5, 0, 0.3518]], "relaxed_in": "r²SCAN", "starting_structure": "a calculated one, made by putting other elements into a structure from the Materials Project or the Crystallography Open Database and relaxing it with the learned potential PET-OMat"}, "ground_state": {"method": "r²SCAN", "program": "dft", "energy_above_hull_meV_per_atom": 20, "magnetic_order": "none"}, "notes_on_the_results": {"notes": ["The plasma frequency is 3.77 eV along a, 3.27 along b and 1.78 along c, with a root mean square of 3.06. On their own k-mesh, these sums have 0.29 states per eV and atom at the Fermi level.", "The resistivity times λ is 19.9 × 10⁻¹⁶ Ω m² along a, 23.8 along b and 70.2 along c, with a harmonic mean of 28.1."]}, "run_times": {"this_property": ["r²SCAN single point with band energies, 11 runs (16 atoms, 160 k-points): from 15 s (bands at 57 k-points) to 56 s (bands at 801 k-points) on 16 vCPUs (AMD EPYC), summing to 7.2 min.", "BoltzTraP2, band interpolation and Boltzmann transport, 5 runs (16 atoms, 6 bands): from 3 s (57 irreducible k-points) to 27 s (2,403 irreducible k-points) on 4 vCPUs (Intel Xeon), summing to 41 s.", "Together these used 2.0 vCPU-hours."]}}